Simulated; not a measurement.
{"formula": "ScF3", "space_group": "Pm-3m", "property": "point defect", "of": {"defect": "interstitial Cu"}, "method": {"name": "r²SCAN supercell at one k-point, searched from several starting structures in PBEsol, relaxed in VASP, given its energies by single points in our DFT code, corrected for its size, and set against HSE06's band edges", "program": "VASP 6.6.1 for the supercells' structures, with our DFT code for their energies, our DFT code for the band edges and the permittivity, our DFT code for the search for higher spins, and pydefect 0.10.1 for the correction", "known_error": "Twenty-nine levels of Ti to Cu, nearly all in tetrahedral semiconductors, were 0.2 eV from measured ones on average, but both in gaps of over 3.5 eV were 0.8 too high; formation energies were 0.5 eV off for Schottky and Frenkel pairs, nearly all in halides, and a like calculation of neutral oxygen vacancies was 0.8 eV off. All those tests but the oxygen vacancies' had VASP's energies for the supercells, and not our DFT code's. For those energies the cells weren't relaxed again in our DFT code, which would usually change the energies only slightly. A capture's relaxation and emission peak are more sensitive to that."}, "notes": ["Charges from +3 to −1 were calculated, in a supercell of 48 atoms whose images lie 9.9 Å apart. There, at one mean-value k-point, away from Γ, VASP relaxed eleven defect structures with PBEsol, and then, with r²SCAN, the best at each charge that the defect held. A relaxation stops, often at its first step in the second functional, once it is predicted to gain under 4 meV more in the first or 8 meV in the second, and that gain is counted. One that runs out of steps may have up to 50 meV left. The size correction (after Kumagai and Oba) uses a static permittivity of 7.4.", "Where Cu has a partly filled d or f shell, its levels are less sure, since r²SCAN misplaces such a shell.", "The remaining notes are on the crystal's structure and ground state.", "The gap of a halide in r²SCAN is typically 25 to 35% too narrow, by our tests."], "caution": "Some of these results are doubtful; see the notes after them.", "values": {"host_band_gap_eV": 8.8, "stable_charges": null, "transition_levels": [{"charges": "+3/+2", "above_valence_band_eV": null, "below_conduction_band_eV": null}, {"charges": "+2/+1", "above_valence_band_eV": 3.78, "below_conduction_band_eV": 5.02}, {"charges": "+1/-1", "above_valence_band_eV": 7.07, "below_conduction_band_eV": 1.72}], "formation_energy_with_fermi_level_at_valence_band_top_eV": {"+3": null, "+2": -6.93, "+1": -3.15, "0": 3.98, "-1": 11.0}, "formation_energy_with_fermi_level_in_mid_gap_eV": 1.25, "growth_for_these_energies": {"favours_the_defect": "most", "chemical_potentials_from_elements_at_0_K_eV": {"Cu": 0.0}, "in_equilibrium_with": ["elemental Cu"]}, "unpaired_electrons": {"+3": 2, "+2": 1, "+1": 0, "-1": 0}, "capture_of_a_carrier": {"charge_before": 2, "captures": "electron", "zero_phonon_line_eV": 5.02, "relaxation_energy_eV": 1.84, "mean_phonon_energy_meV": 51, "huang_rhys_factor": 35.8, "classical_barrier_to_nonradiative_capture_eV": 1.37, "emission_peak_if_radiative_eV": 3.18, "emission_width_at_300_K_eV": 0.83}}, "structure": {"cell": {"a": 4.03}, "sites": [["Sc", "1a", 0, 0, 0], ["F", "3d", 0.5, 0, 0]], "relaxed_in": "r²SCAN", "starting_structure": "a calculated one from the Materials Project"}, "ground_state": {"method": "r²SCAN", "program": "our DFT code", "energy_above_hull_meV_per_atom": 0, "magnetic_order": "none"}, "notes_on_the_results": {"notes": ["Aligned by the mean electrostatic potential, HSE06's valence-band top lies 1.04 eV below r²SCAN's, and its conduction-band bottom 0.73 eV above r²SCAN's, whose gap is 7.03 eV with the supercell's settings. Unless it is said below, a deep level stays put while those edges move, so its depth changes by that edge's shift.", "The formation energies and levels are from single points in our DFT code with r²SCAN, at the same k-point, on the structures that VASP relaxed: the perfect cell's and the defect's at charges of +3, +2, +1, 0 and −1. The elements' energies are our DFT code's too, as the chemical potentials are. The structures, the spins, the orbitals that decide which states count and the relaxation that follows a capture are VASP's. So are r²SCAN's own gap and band edges above, and the energy by which the perfect crystal traps a carrier, which therefore compares only roughly with the energies here.", "The level (+1/−1) takes more than one electron at once, but there the charge 0 lies 0.05 eV higher, so near that a negative U isn't shown.", "At a charge of +1, it has 6 F at 2.20 to 2.47 Å. At a charge of +2, with one unpaired electron and 77% of the atoms' spin on one Cu, it has 5 F at 1.94 to 2.26 Å. At a charge of +3, with two unpaired electrons and 56% of the atoms' spin on one Cu, it has 5 F at 1.88 to 1.91 Å. At a charge of −1, it has 4 Sc at 2.87 to 3.20 Å and 11 F at 2.92 to 3.41 Å.", "Where a closed shell's last filled and first empty orbitals lay close in energy and were at least partly localised, our DFT code relaxed it in r²SCAN both without spin and as a triplet. For the charge of +3, where they lay 0.27 eV apart, the triplet was then relaxed in VASP too, and there it lies 0.34 eV lower than the closed shell, and so takes its place. No state with opposed spins and no net moment was sought.", "At a charge of +2 the defect can capture an electron from the conduction-band bottom, which frees 5.02 eV. The atoms then move, by 6.3 amu^½ Å in mass-weighted distance, and give 1.84 eV to phonons, so the emission peaks at 3.18 eV. Of that relaxation, 0.64 eV is the correction for the cell's size, mostly for the ions' polarisation beyond it. The motion and its forces are only those within the cell. By the forces that set off that motion, the phonons' mean energy is 51 meV, and so the Huang–Rhys factor is 36. That makes the band 0.72 eV wide at half its height in the cold, and 0.83 eV at 300 K. The two states' parabolas cross 1.4 eV up, which is the classical barrier to capture without light. Any error in HSE06's gap passes into these energies. Stiff modes rule the phonons' mean energy, so the Huang–Rhys factor is a lower bound. This isn't the light of a transition within Cu's own d or f shells, which wasn't calculated. The electron is taken from its band's edge, though by this method it first traps itself in this crystal, by 0.89 eV, which would lower the zero-phonon line by as much. In our tests in GaN, this method's emission peaks were 0.15 to 0.9 eV too low.", "This method gives each carrier all of its band edge's move from r²SCAN to HSE06, or none of it, though a carrier may really take a part. Carriers that several atoms near the defect share are given none, which may leave the calculated state too low at a charge of +3. So the energy at a charge of +3 turns on that, and isn't settled. That leaves the list of stable charges and the level (+3/+2) unsettled.", "These numbers aren't settled, and are only for information. The charges that came out stable are +3, +2, +1 and −1. With the Fermi level at the valence-band top, the formation energy came out at −7.37 eV at a charge of +3. Counted from the valence-band top, the runs put the level (+3/+2) at 0.43 eV.", "With the Fermi level less than 3.47 eV above the valence-band top its energy is below zero, so it would form until it had pushed the Fermi level back.", "The size correction reaches 2.9 eV, so the energy at a charge of +3 is less sure. By this method, the last hole at a charge of +3 is bound hardly more deeply, if at all, than one that traps itself in the perfect crystal, which gains 1.77 eV with its self-interaction avoided. So it may belong or pass to the host, and that charge may not be stable. Each charge's spin was chosen at a k-point that splits degenerate levels, and in PBEsol unless another came close there or a triplet was run as above, so a higher one may be the true one. Only its likeliest places were calculated, so a lower one may have been missed. Only the nearest neighbours are listed, so longer bonds may be left out. HSE06 often makes so wide a gap too narrow, by a few tenths of an eV or, in the widest, by over 2 eV, so levels may lie further from one edge or both than is given, and one just inside the true gap may be missed. The edges' error also passes into the formation energies of charged states, and of those with a shallow or localised carrier.", "The remaining notes are on the crystal's structure and ground state.", "The crystal's relaxation began in space group R32 with 4 atoms in the primitive cell, and ended within 0.03 Å of the higher symmetry of space group Pm-3m."]}, "run_times": {"this_property": ["Our DFT code, r²SCAN single point (4 atoms, 128 k-points): 5 s on 4 vCPUs (AMD EPYC).", "Our DFT code, HSE06 single point with band energies (4 atoms, 5×5×5 k-mesh, bands at 1 k-point): 17 s on 16 vCPUs (AMD EPYC).", "Our DFT code, r²SCAN single point with band energies (4 atoms, 7×7×7 k-mesh, bands at 4 k-points): 3 s on 4 vCPUs (AMD EPYC).", "Our DFT code, r²SCAN DFPT Γ-point phonons, permittivity and Born charges with their ground state (4 atoms, 128 k-points, further k-points of its own for the field's response): 9 s on 4 vCPUs (AMD EPYC).", "pydefect, finite-size charge corrections, 16 runs: 2 to 4 s each on 4 vCPUs (AMD EPYC), summing to 48 s.", "Our DFT code, r²SCAN relaxation of a supercell's atoms, to compare its spins, 2 runs (49 atoms, 1 k-point): 40 s (3 steps) and 6.5 min (spin-polarised, 6 steps) on 4 vCPUs.", "Our DFT code, r²SCAN single point, 6 runs (1 k-point): from 9 s (48 atoms) to 59 s (49 atoms, spin-polarised, charged cell) on 4 vCPUs (Intel Xeon), summing to 3.0 min.", "Its runs, timed or not, include those on the perfect crystal, and any on an element, but not those behind its hull of competing phases."]}}